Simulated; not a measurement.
{"step": "SiBr3* → SiBr2* + Br*", "face": "ZrSi₂(021)", "about": "Part of a network of reactions for the thermal atomic layer deposition of ZrSi2 on itself. The slab was cut from the crystal at rev-vdW-DF2's lattice (a = 3.698, b = 14.789, c = 3.674 Å), and is 8.9 Å thick, with its lowest 56% of atoms held and Si outermost. In rev-vdW-DF2 it had the lowest surface energy, by only 2.8%, of 36 endings of 9 low-index faces that aren't polar, each in its smallest cell, at chemical potentials midway between those of the film's equilibria with its two neighbouring solids. In rev-vdW-DF2's tests of this slab with Cl, CO and an adatom, a finer k-mesh than the energies' moved an energy of adsorption by up to 0.02 eV (1.3%), a wider cell (where the site was the same) by 0.03 eV (2.3%), and more held layers by 0.10 eV (7.1%), where the percentages are of those energies' mean size. By rev-vdW-DF2's static energies this ending would take up more Si even at the film's Si-poor limit, so a lone fragment here binds to a face that would probably be partly covered.", "method": "Plane-wave PAW DFT in our DFT code. rev-vdW-DF2 made the structures and vibrations, from starts that learned potentials proposed, and r²SCAN+rVV10, optB88-vdW and RPBE are single points on those structures. optB88-vdW is close kin to rev-vdW-DF2, so their agreement shows little, and RPBE has no dispersion, so it binds large fragments too weakly. A star marks what is adsorbed. Each fragment is alone in its cell on a clean face, where a film that grows is crowded and rough. Energies are electronic, with no zero-point energy unless they say so. The slab is Zr18Si36, with its lowest 30 atoms held, in a cell of 0.92 nm² by 25 Å, with a dipole correction. Its k-mesh is 2×2 shifted for structures and 3×3 for energies, which are extrapolated from a Gaussian smearing of 0.2 eV. Each energy had a search for lower electronic states. rev-vdW-DF2's also tested for a magnet, and the other methods have spin only where it found one. Wavenumbers are with the slab held still, so by the reduced mass the stretch of a bond to one of its atoms is too low, by up to about half where that atom is much the lighter. Reactants and products are each at their lowest found, and apart, from runs that aren't among those timed here. Atoms count as bonded within 1.22 times the sum of their covalent radii plus 0.1 Å, and hollows of different stacking aren't told apart.", "search": "The learned potential PET-MAD began 18 scans and 40 guesses with the bonds half made, and refined the lowest, which it also tried at 24 other places. Another learned potential climbed from 32 copies of the lowest tops. DFT tried 3 of the lowest paths, and a lower one may exist. Moves between sites and conformers are taken to be faster than the step. One calculator jumped between all these structures, which is the likely cause of any warning on its trajectory's energy.", "known_errors": ["Against 15 barriers of small molecules on Ru, Rh, Ir and NiAl, derived from measurements (three are those of functionals that match molecular beams, one of them RPBE), the mean absolute error was 0.41 eV (46% of the mean size) in rev-vdW-DF2, 0.50 (55%) in r²SCAN+rVV10, 0.35 (39%) in optB88-vdW and 0.16 (18%) in RPBE. On average rev-vdW-DF2 put the 7 from the gas 0.56 eV (77%) too low, the 5 splittings on the surface 0.29 eV (31%) too low and the 3 recombinations 0.28 eV (22%) too high. In rev-vdW-DF2, 29 differences between them of over 0.2 eV (0.87 on average) were 58% off, and 86% had the right sign. So rev-vdW-DF2 missed our pass mark (0.2 eV and 25%, with differences under 50% off and 85% right in sign). RPBE met it. Trends between faces are barely tested. No measured case had a halogen, a precursor or a large ligand, or was on Mo or a silicide.", "A random 162 steps were searched again on PET-MAD alone, about three times as hard and from another seed. In rev-vdW-DF2 its top was over 0.1 eV lower (about 14% of a typical barrier) in 24, and that much higher in 11. Only 10 of the lower ones were converged saddles that lead to the products, and those were at most 0.5 eV lower.", "As a test of the program alone, VASP made r²SCAN+rVV10 single points on the same structures for 1099 steps of smaller fragments without spin. Its barriers differed from our DFT code's by a mean 0.004 eV (0.6% of their mean size), and by at most 0.03."], "outcome": "In DFT a rough band between a minimum of the reactants and one of the products showed no saddle above both, so the top is the highest minimum on it.", "top_above_the_reactants_eV": {"rev-vdW-DF2": 0.2, "r²SCAN+rVV10": 0.28, "optB88-vdW": 0.3, "RPBE": 0.37, "range": "0.17 eV, 59% of their mean size (0.10 eV without RPBE)"}, "reaction_energy_eV": {"rev-vdW-DF2": -0.83, "r²SCAN+rVV10": -0.89, "optB88-vdW": -0.73, "RPBE": -0.8, "range": "0.16 eV, 20% of their mean size (0.16 eV without RPBE)", "signs": "agree"}, "rates": {"about": "By transition-state theory, at kT/h over the highest in free energy of the top and the two sides, with no tunnelling, diffusion or count of equivalent paths. Where two fragments meet, a constant is per site, and is to be multiplied by both coverages. The adsorbate's atoms vibrate harmonically on a rigid slab, with imaginary modes and those under 50 cm⁻¹ raised to that, which understates the entropy of what is loosely bound.", "°C": [200, 300, 400], "forward": {"rev-vdW-DF2_zero_point_change_to_the_top_eV": -0.01, "rev-vdW-DF2_prefactor_over_the_top_at_300_°C_per_s": "1.9e+13", "log10_rate_constant_per_s": {"rev-vdW-DF2": [11.1, 11.6, 11.9], "r²SCAN+rVV10": [10.4, 10.9, 11.4], "optB88-vdW": [10.1, 10.8, 11.2], "RPBE": [9.4, 10.1, 10.7], "range": [1.7, 1.5, 1.2], "range_without_RPBE": [1.0, 0.8, 0.7]}}, "backward": {"rev-vdW-DF2_zero_point_change_to_the_top_eV": 0.0, "rev-vdW-DF2_prefactor_over_the_top_at_300_°C_per_s": "2.0e+13", "log10_rate_constant_per_s": {"rev-vdW-DF2": [2.3, 4.3, 5.7], "r²SCAN+rVV10": [0.8, 3.0, 4.6], "optB88-vdW": [2.3, 4.3, 5.7], "RPBE": [0.8, 3.1, 4.7], "range": [1.5, 1.3, 1.1], "range_without_RPBE": [1.5, 1.3, 1.1]}}}, "in_rev-vdW-DF2": {"apart": {"SiBr3*": "Br to 1 Zr; Si to 1 Si", "Br*": "Br to 1 Si and 1 Zr", "SiBr2*": "Si to 2 Si and 1 Zr"}, "along_the_path": {"before": {"eV_against_the_top_on_the_structures_mesh": 0.0, "parting_Br1–Si2_Å": 2.55, "bonded": "Br to 1 Si and 1 Zr; Si to 1 Si; Br to 1 Zr"}, "top": {"eV_against_the_top_on_the_structures_mesh": 0.0, "parting_Br1–Si2_Å": 2.55, "bonded": "Br to 1 Si and 1 Zr; Si to 1 Si; Br to 1 Zr"}, "after": {"eV_against_the_top_on_the_structures_mesh": -0.51, "parting_Br1–Si2_Å": 3.63, "bonded": "Br to 1 Si and 1 Zr; Si to 1 Si; Br to 1 Zr (×2)"}}, "at_the_top": {"bonds_to_the_slab_Å": {"Br1–Si(s)": [2.66], "Br1–Zr(s)": [2.94], "Si2–Si(s)": [2.3], "Br4–Zr(s)": [3.16]}, "own_bonds_Å": {"Br1–Si2": 2.55, "Si2–Br3": 2.24, "Si2–Br4": 2.29}, "bader_charge_e": -0.65, "bader_charges_e": {"Br1": -0.51, "Si2": 1.11, "Br3": -0.62, "Br4": -0.62}, "work_function_eV": {"clean": 4.95, "with_it": 4.58}, "d_band_centre_of_the_bonded_atoms_when_clean_eV": 1.31, "largest_move_of_a_slab_atom_Å": 0.46, "wavenumbers_cm-1": "29 37 40 61 64 82 86 98 132 240 353 428", "structure_Å": "Br1 0.00 0.00 1.44; Si2 -0.68 -2.46 1.44; Br3 0.49 -3.18 3.22; Br4 -2.85 -2.17 2.11; Zr(s) -1.04 1.05 -1.10; Si(s) 1.33 -0.52 -0.80; Si(s) -0.76 -3.53 -0.59; Zr(s) -3.13 -1.98 -1.03"}}, "notes": ["Another path has a saddle in rev-vdW-DF2, at +0.17 eV from this top."], "run_times": ["a search for a fragment's poses with the learned potential PET-MAD (58 atoms): 232 s on 16 vCPUs (AMD EPYC).", "a search for a step's saddles with the learned potential PET-MAD, 2 runs (58 atoms): 523 to 735 s each on 16 vCPUs (AMD EPYC, Intel Xeon).", "rev-vdW-DF2 search for a saddle and its ends in our DFT code, with the learned potential PET-MAD choosing the steps (58 atoms): 1,788 s on 16 vCPUs (Intel Xeon).", "rev-vdW-DF2 relaxation of a slab in our DFT code (54 atoms): 18 s on 16 vCPUs (AMD EPYC).", "rev-vdW-DF2 single point on a slab in our DFT code, with a search for lower electronic states, 3 runs (54 to 58 atoms): 11 to 406 s each on 16 vCPUs (AMD EPYC, Intel Xeon).", "r²SCAN+rVV10 single point on a slab in our DFT code, with a search for lower electronic states, 2 runs (54 to 58 atoms): 63 to 105 s each on 16 vCPUs (AMD EPYC, Intel Xeon).", "optB88-vdW single point on a slab in our DFT code, with a search for lower electronic states, 2 runs (54 to 58 atoms): 20 to 50 s each on 16 vCPUs (AMD EPYC, Intel Xeon).", "RPBE single point on a slab in our DFT code, with a search for lower electronic states, 2 runs (54 to 58 atoms): 16 to 19 s each on 16 vCPUs (AMD EPYC).", "searches for saddles and their ends with a learned potential, and not DFT (58 atoms): 39 s on one shared H100.", "rev-vdW-DF2 force constants of an adsorbate by finite differences in our DFT code (58 atoms): 242 s on 16 vCPUs (Intel Xeon)."]}